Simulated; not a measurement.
{"formula": "WMnP2", "space_group": "P6_3/mmc", "property": "magnetocrystalline anisotropy and orbital moments", "method": {"name": "r²SCAN with spin–orbit coupling, in the projected form, by second variation, summed by tetrahedra", "program": "dft", "known_error": "On 20 ferromagnetic metals in our tests, given their measured structures and orders, it had the measured easy direction for 16 and the anisotropy constant within a factor of two for 10, but another order can reverse its sign. r²SCAN has no unique form for spins that can tilt. On 60 random magnets with small cells, in the DFT code but with smearing, older PAW data and coarser k-meshes, the spin–orbit part in its multicollinear form, which we trust less, differed from the projected form's by a median of 21%, and had the other sign for 6. In the projected form, second variation came within 10% of self-consistent runs for 56 of the 58 of those that had both."}, "notes": ["With so heavy an element, second variation can be a third off a self-consistent result.", "The anisotropy is for 0 K, and includes the dipolar energy. We haven't tested the orbital moments against measurements.", "The remaining notes are on the crystal's structure and ground state.", "r²SCAN can give a metal moments that are too large, or that the real one lacks, and can choose the wrong order."], "structure": {"cell": {"a": 3.257, "c": 12.152}, "sites": [["W", "2b", 0, 0, 0.25], ["Mn", "2a", 0, 0, 0], ["P", "4f", "1/3", "2/3", 0.1198]], "relaxed_in": "r²SCAN", "starting_structure": "a calculated one, made by putting other elements into a structure from the Materials Project or the Crystallography Open Database and relaxing it with the learned potential PET-OMat"}, "values": {"anisotropy_constant_MJ_per_m3": 5.34, "anisotropy_energy_meV_per_magnetic_atom": 1.9, "easy_axis": "c", "direction_is_clear_of_the_k_point_error": true, "orbital_moments_μB": {"spins along c": {"Mn": 0.096, "P": 0.002}, "spins along a": {"Mn": 0.044, "P": 0.002}}}, "ground_state": {"method": "r²SCAN", "program": "dft", "energy_above_hull_meV_per_atom": 0, "magnetic_order": "antiferromagnetic"}, "notes_on_the_results": {"notes": ["In the calculated order, spins are parallel out to 5.64 Å, and opposed in all of the Mn–Mn pairs at 6.08 Å and in none at 6.51 Å. The real crystal's pattern can be another.", "Spin–orbit coupling is added to the collinear state by second variation. In r²SCAN the spin moments within atomic spheres are Mn ±2.71, P ±0.04 μB.", "The easy axis is c. Spins at right angles to it, along a, cost 1.86 meV per magnetic atom more, so K = 5.34 MJ/m³, to within about 0.27 from the k-points and how they are summed.", "In meV per magnetic atom, the energy along a less that along c is made of +1.87 from spin–orbit coupling in second variation with smearing, +0.09 from removing the smearing and −0.09 from the dipolar fields between the atoms (without a sample's shape). Half the change in each element's spin–orbit energy is W +1.73, Mn +0.12, P −0.01. That splits what two elements cause together equally between them, and would add up to the first part if second order were exact.", "Orbital moments are means over a site's atoms, projected on orthogonalised (Löwdin) atomic orbitals, in second variation, and positive where parallel to the atom's spin.", "The dipolar part is summed over the spin density of the run without spin–orbit coupling. It leaves out each atom's field on itself, taking an atom to be all the points that lie nearest to it. With touching spheres as the atoms, it would be −0.10 meV per magnetic atom, in place of −0.09.", "In its projected form, r²SCAN sees the spin density only along the direction that is being tested, so a tilt of the spins away from that direction has no exchange field.", "The finest k-mesh has 3,456 points. The directions' energies are summed on it by tetrahedra, which have no smearing but converge more slowly with the k-mesh. The density, the spin and orbital moments and the elements' shares have a Gaussian smearing of 0.1 eV. The PAW data and the cutoff, of 528 eV, are the defaults of the DFT code."]}, "run_times": {"this_property": ["r²SCAN single point (8 atoms, 432 k-points, spin-polarised): 19 s on 4 vCPUs (Intel Xeon).", "NumPy and SciPy, dipolar sum over the spin density: 4 s on 4 vCPUs (Intel Xeon).", "r²SCAN single point with force-theorem magnetic anisotropy, continued from the converged state (8 atoms, 432 k-points, 3,456-point k-mesh for the non-self-consistent bands, spin-polarised): 2.2 min on 4 vCPUs (Intel Xeon).", "Together these used 10 vCPU-minutes."]}}